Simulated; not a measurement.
{"formula": "TiF3", "space_group": "Cmmm", "property": "relaxed structure and formation energy", "method": {"name": "r²SCAN+U (U = 1.4 eV on Ti)", "program": "dft", "known_error": "On oxides and halides with a U in our tests, it missed measured formation enthalpies by 0.03 eV per atom and volumes by 1% on average. Its competing phases and elements may have used any of our builds. Put on one zero, their energies agreed within 0.13 meV per atom in nine of ten, but about one magnetic run in fifty ended in another state."}, "notes": ["The hull is built from a list of measured and predicted phases of these elements, in the same method. Most of those were relaxed by a learned potential and then loosely by DFT, which in a few left the potential's cell as it was.", "The energies of the metals with a U, and of O₂, F₂ and Cl₂, each have a shift that is fitted to measured formation enthalpies.", "In our tests on fluorides of Cr and Co, the method favoured the metal's higher valence by about 0.2 eV per metal atom, which bears on the energy above the hull.", "A label such as F1 counts that element's sites, in the structure's order.", "The formation energy is relative to Ti's fitted energy and F₂'s fitted energy.", "Its gap is called direct or indirect in the zone of the magnetic cell, which is 4 times as large as the crystal's primitive cell and folds its bands.", "In our tests on five chlorides and bromides, the gap in r²SCAN with a U was up to 1.5 eV too narrow. We have tested no fluoride, whose gap may be several eV too narrow.", "r²SCAN+U can choose the wrong magnetic order, or give one to a crystal that really has none.", "A U can give moments to a compound with one d electron that really has none, as it does the metal SrVO₃, and VO₂, whose ions really pair.", "With a U, an order of the d orbitals can distort a crystal far more than it really does."], "caution": "Some of these results are doubtful; see the notes after them.", "structure": {"cell": {"a": 5.421, "b": 5.709, "c": 3.971}, "sites": [["Ti", "2a", 0, 0, 0], ["F", "2d", 0, 0, 0.5], ["F", "4e", 0.25, 0.25, 0]], "relaxed_in": "r²SCAN+U (U = 1.4 eV on Ti)", "before_relaxation": {"source": "a calculated one from the Alexandria database", "space_group": "R-3m", "cell": {"a": 5.821, "c": 6.099}, "sites": [["Ti", "3a", 0, 0, 0], ["F", "9d", 0.5, 0, 0.5]]}}, "values": {"formation_energy_eV_per_atom": -3.663, "energy_above_hull_meV_per_atom": 19, "band_gap_eV": 1.22, "gap_is_direct": true, "least_direct_gap_eV": 1.22, "density_g_per_cm3": 2.83, "volume_Å3_per_atom": 15.36, "magnetic_order": "antiferromagnetic", "kind_of_order_is_decided_in_this_method": true, "net_moment_μB_per_formula_unit": 0.0, "dimensions_of_bonding": 3, "is_polar": false, "nearest_neighbours_Å": {"Ti–F": 1.97}, "neighbours": {"Ti": "6 F (4 at 1.97 and 2 at 1.99 Å) [TiF₆ octahedron]", "F1": "2 Ti at 1.99 Å (180° apart)", "F2": "2 Ti at 1.97 Å (180° apart)"}, "shortest_distances_of_other_pairs_Å": {"Ti–Ti": 3.94}, "lowest_mixture_of_other_formulas": [{"formula": "TiF4", "space_group": "Pnma", "share_of_atoms": 0.625, "formation_energy_eV_per_atom": -3.579, "structure_is_from": "the Materials Project"}, {"formula": "TiF2", "space_group": "Fm-3m", "share_of_atoms": 0.375, "formation_energy_eV_per_atom": -3.371, "structure_is_from": "the Materials Project"}], "energy_above_that_mixture_meV_per_atom": -162}, "measured": ["Measured on TiF3 (R-3c): density 3 g/cm³ (powder).", "Measured on TiF3 (hexagonal, R-3c): density 2.98 g/cm³ (298 K).", "Measured on TiF3 (R-3c): formation enthalpy -3.6589 eV/atom (298 K).", "Measured on TiF3 (R-3c): formation enthalpy -343.1 kcal/mol (298 K).", "Measured on TiF3 (R-3c): formation enthalpy -1436.2 kJ/mol (298 K).", "Measured on TiF3 (R-3c): volume 14.53 Å³/atom (diffraction)."], "notes_on_the_results": {"notes": ["DFT reaches this structure both by itself and after a learned potential has taken the relaxation's first steps. No distortion of lower symmetry was looked for, except any that an order of spins or orbitals brings, so the crystal may be unstable against one.", "The crystal's relaxation began in space group R-3m with 4 atoms in the primitive cell, and didn't keep that symmetry.", "Through its 6 F, Ti shares corners with 6 Ti (Ti–F–Ti 180°).", "The crystal lies 19 meV per atom above another structure of this formula, one from the Materials Project in space group C2/c. That structure has a formation energy of −3.682 eV per atom and 14.1 Å³ per atom, and is listed with 8 atoms in its primitive cell. On its own mesh of k-points, that structure's gap is 1.4 eV in r²SCAN+U (a full calculation may find another magnetic order, and a gap that differs by about 1 eV).", "The pattern of the opposed spins is in doubt, since the order that was lowest in rougher runs seems to lack a change of structure by which the ground state gained.", "Occupations of the d shells' natural orbitals, out of 1 for each spin, with U = 1.4 eV on Ti: Ti, majority 0.98, 0.18, 0.17, 0.10, 0.09 and minority 0.16 × 2, 0.09, 0.08, 0.07.", "The electrons with a U may settle in several states, and this is the lowest that a search found in this cell. The orbitals with a U have less symmetry than the starting structure, and the atoms were free to follow."]}, "run_times": {"relaxation_and_ground_state": ["The learned potential PET-MAD, first guess at the structure, which DFT may not use (4 atoms): 9 s on 4 vCPUs (Intel Xeon).", "r²SCAN+U single point, 27 runs: from 6 s (4 atoms, 160 k-points, spin-polarised) to 31 s (16 atoms, 24 k-points, spin-polarised, light settings) on 4 vCPUs, summing to 5.2 min.", "r²SCAN+U single point, 5 runs (spin-polarised, light settings): from 11 s (8 atoms, 324 k-points) to 27 s (16 atoms, 128 k-points) on 16 vCPUs, summing to 83 s.", "r²SCAN+U search for the lowest filling of the orbitals, 4 runs (spin-polarised, light settings): from 10 s (4 atoms, 54 k-points) to 45 s (4 atoms, 36 k-points) on 4 vCPUs (Intel Xeon), summing to 99 s.", "r²SCAN+U relaxation, 6 runs (spin-polarised): from 7 s (8 atoms, 80 k-points, 2 steps) to 39 s (4 atoms, 288 k-points, 7 steps) on 4 vCPUs (Intel Xeon), summing to 1.8 min.", "r²SCAN+U relaxation, 7 runs (spin-polarised): from 9 s (8 atoms, 135 k-points, 8 steps) to 55 s (16 atoms, 180 k-points, 4 steps) on 16 vCPUs, summing to 3.1 min.", "r²SCAN+U single point with band energies, 2 runs (16 atoms, 216 k-points, spin-polarised): 14 s (bands at 5 k-points) and 15 s (bands at 83 k-points) on 16 vCPUs (AMD EPYC).", "Together these used 1.9 vCPU-hours."]}}